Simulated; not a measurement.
{"formula": "Sr2CrF6", "space_group": "P4_2/mnm", "property": "magnetic ground state among collinear orders", "method": {"name": "r²SCAN+U (U = 1 eV on Cr)", "program": "dft", "known_error": "On oxides and halides with a U in our tests, it told rightly whether a magnet has a net moment or is an antiferromagnet in 158 of 184, missed measured ordered moments by 0.3 μB on average, and gave an order to 10 of 11 that really have none. Its competing phases and elements may have used any of our builds. Put on one zero, their energies agreed within 0.13 meV per atom in nine of ten, but about one magnetic run in fifty ended in another state."}, "notes": ["The moments are spins alone, and a site's is that within a sphere whose radius is about 0.4 of its atom's shortest bond.", "In our tests on five chlorides and bromides, the gap in r²SCAN with a U was up to 1.5 eV too narrow. We have tested no fluoride, whose gap may be several eV too narrow."], "caution": "Some of these results are doubtful; see the notes after them.", "structure": {"cell": {"a": 5.215, "c": 11.159}, "sites": [["Sr", "4e", 0, 0, 0.3356], ["Cr", "2a", 0, 0, 0], ["F", "4f", 0.2723, 0.2723, 0], ["F", "8j", 0.3194, 0.3194, 0.344]], "relaxed_in": "r²SCAN+U (U = 1 eV on Cr)", "starting_structure": "a calculated one from the Alexandria database"}, "values": {"magnetic_order": "ferromagnetic", "kind_of_order_is_decided_in_this_method": false, "net_moment_μB_per_formula_unit": 4.0, "magnetisation_T": 0.31, "site_moments_μB": {"Cr": 3.17}, "list_of_orders": [{"order": "parallel spins", "energy_meV_per_magnetic_atom": 0}, {"order": "spins opposed in none of the Cr–Cr pairs at 5.21 Å and half at 6.69 Å", "energy_meV_per_magnetic_atom": 0.1}, {"order": "spins opposed in half of the Cr–Cr pairs at 5.21 Å and half at 6.69 Å", "energy_meV_per_magnetic_atom": 0.2}, {"order": "spins opposed in none of the Cr–Cr pairs at 5.21 Å and all at 6.69 Å", "energy_meV_per_magnetic_atom": 0.2}, {"order": "spins opposed in all of the Cr–Cr pairs at 5.21 Å and half at 6.69 Å", "energy_meV_per_magnetic_atom": 0.3}]}, "ground_state": {"method": "r²SCAN+U", "program": "dft", "energy_above_hull_meV_per_atom": 141}, "notes_on_the_results": {"notes": ["By their coarse meshes of k-points, the list's energies can be several meV off.", "The lowest orders that were compared lie within 1 meV per magnetic atom of each other, so in this method the crystal would order only below about 10 K, if at all, unless other pairs of spins couple more strongly.", "The magnetic order is undecided, since the lowest states are too close to rank with confidence. One of them has opposed spins and no net moment, and the values are for another.", "This is the lowest state found from five collinear starts. The list's distances and energies, per Cr, are from rougher runs with fewer k-points, on the structure relaxed from parallel spins. With the full k-points, and relaxed only where that promised a gain, the best other state of short period (spins opposed in none of the pairs at 5.21 Å and all at 6.69 Å) lies 0.2 meV per Cr higher. An order that turns over less often, as with two layers up and two down, or unevenly, as with one spin in four, lies closer to parallel spins, at +0.1 meV per Cr with the full k-points, but isn't counted as the best other state. At least one more order whose period is longer than the shortest in its direction lies closer too, and isn't counted either. The gap depends on the order: in r²SCAN+U and on the same k-points, another state, with opposed spins and no net moment, has a gap that is 0.08 eV wider. In the rougher runs, an opposed order at +0.2 meV per Cr has a gap in r²SCAN+U that is 0.15 eV wider than parallel spins'.", "The electrons with a U may settle in several states, and this is the lowest that a search found in this cell."]}}